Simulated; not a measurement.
{"formula": "Ba3Rh(CN)3", "space_group": "P6_3/m", "property": "spin–orbit splittings at the band edges", "method": {"name": "r²SCAN with spin–orbit coupling", "program": "dft", "known_error": "In our tests on 11 semiconductors with no atom heavier than tellurium, r²SCAN's split-off energies were typically 5% under the measured ones (in Carrier and Wei, arXiv:cond-mat/0403409), while its gaps are usually too narrow, and its spin splittings have had only one test against measurement (Sakano et al., arXiv:1205.3005)."}, "notes": ["The bands, and so the gap, were made self-consistent with spin–orbit coupling, with no atom moved.", "The crystal has an inversion, which with time reversal keeps every level twofold, so no band's spins are split."], "structure": {"cell": {"a": 9.27, "c": 5.82}, "sites": [["Ba", "6h", 0.3754, 0.0686, 0.25], ["Rh", "2c", "1/3", "2/3", 0.25], ["C", "6h", 0.1456, 0.6978, 0.25], ["N", "6h", 0.0284, 0.7241, 0.25]], "relaxed_in": "r²SCAN", "starting_structure": "a calculated one from the Materials Project"}, "values": {"r²SCAN_gap_without_the_coupling_eV": 0.55, "r²SCAN_gap_with_the_coupling_eV": 0.55, "valence_top_at": "H", "conduction_bottom_at": "Γ", "valence_spin_splitting_meV": 0, "valence_spin_splitting_coefficient_α_eV_Å": 0, "conduction_spin_splitting_meV": 0, "conduction_spin_splitting_coefficient_α_eV_Å": 0}, "ground_state": {"method": "r²SCAN", "program": "dft", "energy_above_hull_meV_per_atom": 0, "magnetic_order": "none"}, "notes_on_the_results": {"notes": ["Without the coupling, neither edge is a threefold level that lies clear of the other bands, so no split-off energy is given.", "The remaining notes are on the crystal's structure and ground state.", "At its size, the gap in r²SCAN is typically 20 to 40% too narrow, by our tests, and can be under half the real one."]}, "run_times": {"this_property": ["r²SCAN+SOC single point with band energies (20 atoms, 45 k-points, with a search for the band edges): 4.3 min on 16 vCPUs (AMD EPYC)."]}}